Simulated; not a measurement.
{"formula": "ZnPaF6", "space_group": "Fm-3m", "property": "band gap", "method": {"name": "HSE06, without phonons or spin–orbit coupling", "program": "dft", "known_error": "We have no test on such magnets, and in our tests on four magnetic dioxides of actinides HSE06 missed the measured gap by 0.3 eV on average."}, "notes": ["The least direct gap is taken within one spin.", "Spin–orbit coupling, which is left out, splits a partly filled f shell, and may change this gap markedly.", "The remaining notes are on the crystal's structure and ground state.", "Few compounds of Pa have been made, so a missing competing phase is likelier than usual.", "A partly filled 5f shell has several states in r²SCAN, and a calculation can end in one that is up to 0.1 eV per atom above the lowest, with another gap and another ranking of the magnetic orders.", "r²SCAN puts the filled 5f levels of protactinium too high and the empty ones too low, so the real gap may be much wider than r²SCAN's, as it was by 1.5 to 2 eV in our tests of three dioxides.", "r²SCAN can choose the wrong magnetic order, or give one to a crystal that really has none."], "caution": "The crystal's structure or ground state is in some doubt; see the notes after the results.", "structure": {"cell": {"a": 8.436}, "sites": [["Zn", "4a", 0, 0, 0], ["Pa", "4b", 0.5, 0.5, 0.5], ["F", "24e", 0.2393, 0, 0]], "relaxed_in": "r²SCAN", "starting_structure": "a calculated one from the Alexandria database"}, "values": {"band_gap_eV": 3.53, "gap_type": "indirect", "valence_top_at": "W", "conduction_bottom_at": "Γ", "least_direct_gap_eV": 3.56, "least_direct_gap_at": "Γ", "band_gap_with_spin_orbit_eV": null, "sizes_of_the_largest_moments_within_atomic_spheres_μB": {"Pa": 0.79}}, "ground_state": {"method": "r²SCAN", "program": "dft", "energy_above_hull_meV_per_atom": 54, "band_gap_eV": 1.61, "band_gap_with_spin_orbit_eV": 1.41, "magnetic_order": "ferromagnetic", "kind_of_order_is_decided_in_this_method": false}, "notes_on_the_results": {"notes": ["Both edges belong to the majority spin.", "HSE06 with spin–orbit coupling isn't set up here for magnets. The change that the coupling makes in r²SCAN would leave a gap of 3.33 eV, but what it does to this partly filled shell there needn't hold in HSE06.", "The remaining notes are on the crystal's structure and ground state.", "The ground state's moments on protactinium are the spins alone, without the orbital moments that spin–orbit coupling brings. The real moments on protactinium, and their order, may be quite different, or they may vanish.", "The magnetic order is undecided, since the lowest states are too close to rank with confidence.", "The gap depends on the order: in r²SCAN and on the same k-points, another state, with opposed spins and no net moment, has a gap that is 0.08 eV wider."]}, "run_times": {"this_property": ["HSE06 single point with band energies, 2 runs (8 atoms, 4×4×4 k-mesh, bands at 1 k-point, spin-polarised): 34 to 42 s each on 16 vCPUs (Intel Xeon).", "PBEsol+U single point, 2 runs (8 atoms, 16 k-points, spin-polarised): 5 to 6 s each on 4 vCPUs (Intel Xeon).", "PBEsol+U search for the lowest filling of the orbitals (8 atoms, 16 k-points, spin-polarised, light settings): 10 s on 4 vCPUs (Intel Xeon).", "Together these used 22 vCPU-minutes."]}}